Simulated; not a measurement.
{"fragment": "Al(CH3)2Cl", "formula": "AlC2H6Cl", "covered_by": "(Cp)*, 6 in the cell, or 3.0 a nm²", "abbreviations": {"Cp": "cyclopentadienyl, C5H5"}, "face": "Al₃Sc(111)", "about": "Part of a network of reactions for the thermal atomic layer deposition of Al3Sc on itself. The slab was cut from the crystal at rev-vdW-DF2's lattice (a = 4.094 Å), and is 7.3 Å thick, with its lowest 50% of atoms held and Al and Sc outermost. In rev-vdW-DF2 it had the lowest surface energy of 9 endings of 5 low-index faces that aren't polar, each in its smallest cell, at chemical potentials midway between those of the film's equilibria with its two neighbouring solids. In rev-vdW-DF2's tests of this slab with Cl, CO and an adatom, a finer k-mesh than the energies' moved an energy of adsorption by up to 0.03 eV (2.3%), a wider cell (where the site was the same) by 0.04 eV (2.8%), and more held layers by 0.11 eV (7.6%), where the percentages are of those energies' mean size.", "method": "Plane-wave PAW DFT in our DFT code. rev-vdW-DF2 made the structures and vibrations, from starts that learned potentials proposed, and r²SCAN+rVV10, optB88-vdW and RPBE are single points on those structures. optB88-vdW is close kin to rev-vdW-DF2, so their agreement shows little. RPBE has no dispersion, so it binds large fragments too weakly, to the slab and to each other. A star marks what is adsorbed. Energies are electronic, with no zero-point energy unless they say so. PET-MAD ran with D3 dispersion. The slab is Al84Sc28, with its lowest 56 atoms held, in a cell of 2.03 nm² by 27.5 Å, with a dipole correction. Its k-mesh is 2×2 shifted for structures and 2×2 shifted for energies, which are extrapolated from a Gaussian smearing of 0.2 eV. Each energy had a search for lower electronic states. rev-vdW-DF2's also tested for a magnet, and the other methods have spin only where it found one. In a bond or a structure the slab's atoms are marked (s) and the layer's (l), and z is from the slab's highest atom under the layer alone. Atoms count as bonded within 1.22 times the sum of their covalent radii plus 0.1 Å, and hollows of different stacking aren't told apart. Wavenumbers are with the slab held still, so by the reduced mass the stretch of a bond to one of its atoms is too low, by up to about half where that atom is much the lighter. The layer is held still too, so the stretch of a heavy atom's bond to one of its light atoms can be several times too low. The layer's copies are spectators, and whatever the equation names is added to them. Every structure has that same count, which stay whole on the slab but are arranged anew, and its energy is taken against the layer alone, as its own search arranged it, which needn't be the lowest way. What is added can squeeze the spectators into the rest of a small cell, which can cost more than on a wide face at this coverage. Only a metal atom that is added, bare or in a complex, may bond to spectators, and not if one of its ligands is their like. Any other bond to one counts as another species, and so as another step. Whether such a layer would form, or last at a process's temperature, isn't tested here.", "the_layer_alone_in_rev-vdW-DF2": {"copies_by_their_bonds": {"C to 1 Sc (×5)": 6}, "it_rebuilds_the_face": "It moves atoms of the slab by up to about 1.3 Å."}, "known_errors": ["Against 9 binding energies of H, O and small molecules on Ru, Rh and Ir, derived from measurements, the mean absolute error was 0.33 eV (29% of the mean size) in rev-vdW-DF2, 0.49 (43%) in r²SCAN+rVV10, 0.33 (29%) in optB88-vdW and 0.29 (25%) in RPBE. In rev-vdW-DF2, all of them were too strong. RPBE's error is mostly that of NH₃ and two alkanes, which it binds too weakly or not at all. In rev-vdW-DF2, 7 differences between them of over 0.2 eV (0.61 on average) were 25% off, and 100% had the right sign. So rev-vdW-DF2 missed our pass mark (0.2 eV and 25%, with differences under 50% off and 85% right in sign). Trends between faces are barely tested. No measured case had a halogen, a precursor or a large ligand, or was on Mo or a compound.", "In all 26 whole reactions that were checked against tabulated enthalpies (of metal halides, carbonyls and RuO₄), all four methods put the way from the gaseous precursor to the film too far uphill, by a mean 1.6 to 1.9 eV a molecule (47% to 57% of the mean size). Their spread doesn't show this error, and how it's shared among the steps is unknown.", "That check is of clean faces. Among spectators only two values were checked, water's binding among O on Ru and CO's barrier to burning among O on Rh (with 0.44 of a layer, against the measured 0.5), and the mean absolute error was 0.18 eV (20% of the mean size) in rev-vdW-DF2, 0.33 (37%) in r²SCAN+rVV10, 0.18 (21%) in optB88-vdW and 0.27 (30%) in RPBE. These are too few for a pass.", "A lower arrangement may exist. A fragment that is no step's reactant has seldom had such a start.", "Of 161 random states and tops on covered faces, a search twice as long from another seed found one lower by over 0.1 eV for 29 (18%), by 1.12 eV at most, and only a higher one for 25. It found one for 1 of the 2 that had none.", "In 14 random cases with no spin in the narrower cells, VASP's r²SCAN+rVV10 gave the saddles' heights over their two ends within 0.008 eV of this program's on average (1.0% of their mean size), and 0.04 eV at worst."], "search": "The learned potential PET-MAD relaxed 112 starts, and then 192 changes to the lowest. The starts brought the free molecule down onto the layer or into a hole in it, or took its poses from the clean face, so a lower form may lie behind a barrier. Another learned potential relaxed the lowest again. DFT relaxed 5 of the proposed structures.", "reaction": "Al(CH3)2Cl(g) → Al(CH3)2Cl*", "its_energy_eV": {"covered": {"rev-vdW-DF2": -0.89, "r²SCAN+rVV10": -0.93, "optB88-vdW": -1.07, "RPBE": 0.37, "range": "1.44 eV, 177% of their mean size (0.18 eV without RPBE)", "signs": "differ, but only by RPBE's"}, "clean": {"rev-vdW-DF2": -1.43, "r²SCAN+rVV10": -1.5, "optB88-vdW": -1.48, "RPBE": -0.59}}, "rise_from_the_clean_face_eV": {"rev-vdW-DF2": 0.54, "r²SCAN+rVV10": 0.57, "optB88-vdW": 0.41, "RPBE": 0.96, "range": "0.55 eV, 89% of their mean size (0.16 eV without RPBE)", "signs": "agree"}, "entrance": "PET-MAD pressed the molecule through the layer onto the slab and lifted it off in several ways, and DFT relaxed only the highest point of the lowest one or two, with the height of its centre held and springs that keep its bonds from stretching far, which can raise it. A point whose layer then moved by over 0.8 Å is passed over, so the easiest way in may be lower. It lay 4.7 Å from the slab, and at -0.29 eV against the free molecule in rev-vdW-DF2. So no clear barrier over the gas was seen, but the potential may hide one further in.", "in_rev-vdW-DF2": {"bonded": "Al to 1 Al and 1 Sc; Cl to 1 Sc", "bonded_on_the_clean_face": "Al to 2 Al and 1 Sc; Cl to 1 Sc", "bonds_to_the_slab_Å": {"Al1–Al(s)": [2.94], "Al1–Sc(s)": [3.2], "Cl10–Sc(s)": [2.61]}, "own_bonds_Å": {"Al1–C2": 1.98, "Al1–C6": 1.99, "Al1–Cl10": 2.32}, "bader_charge_e": -0.45, "bader_charges_e": {"Al1": 1.83, "C2": -0.69, "C6": -0.68, "Cl10": -0.83}, "work_function_eV": {"the_layer_alone": 4.02, "with_it": 4.25}, "wavenumbers_cm-1": "67 70 86 113 139 152 157 176 201 233 259 300 555 575 616 642 667 703 1157 1176 1398 1403 1407 1412 2917 2925 2991 3011 3023 3052", "to_the_nearest_spectators_Å": ["H8–H(l) 2.08", "H3–H(l) 2.16", "H8–H(l) 2.61"], "structure_Å": "Al1 0.00 0.00 1.72; C2 1.28 -0.67 3.07; H3 2.33 -0.41 2.90; H4 1.23 -1.74 3.30; H5 0.97 -0.14 3.99; C6 -1.67 0.58 2.62; H7 -1.31 1.27 3.40; H8 -2.34 1.15 1.96; H9 -2.26 -0.20 3.13; Cl10 0.79 2.13 1.26; Sc(s) 0.28 1.34 -1.17; Al(s) -0.26 -1.51 -0.79; H(l) -4.40 0.94 1.79; H(l) 3.81 -0.29 1.32; H(l) -2.24 3.71 1.45"}, "notes": ["Some of the clean face's values are from a cell of another width."], "doubts": ["Some of these results are doubtful; see the notes after them."], "notes_on_the_results": {"doubts": ["Al(CH3)2Cl*, with the layer, moves an atom of the slab by about 1.34 Å, so it doesn't simply lie on the face as that was cut.", "In rev-vdW-DF2 2 of 5 starts of Al(CH3)2Cl* on the clean face didn't stay as they were. The lowest of those became Al(CH3)2* + Cl*, 0.12 eV below the given state, which may be short-lived."]}, "run_times": ["a search for a fragment's layers with the learned potential PET-MAD (192 atoms): 4,096 s on 16 vCPUs (AMD EPYC).", "anneals by molecular dynamics, and relaxations with a learned potential, and not DFT (172 atoms): 144 s on one shared H100.", "relaxations with a learned potential, and not DFT, 2 runs (172 to 182 atoms): 4 s each on one shared H100.", "rev-vdW-DF2 relaxation of a slab in our DFT code, 10 runs (172 to 182 atoms): 231 to 608 s each on 16 vCPUs (AMD EPYC, Intel Xeon).", "rev-vdW-DF2 single point on a slab in our DFT code, with a search for lower electronic states, 7 runs (172 to 182 atoms): 71 to 374 s each on 16 vCPUs (AMD EPYC, Intel Xeon).", "a search for a fragment's poses with the learned potential PET-MAD (122 atoms): 1,122 s on 16 vCPUs (AMD EPYC).", "a search for a fragment's poses among spectators with the learned potential PET-MAD (182 atoms): 4,898 s on 16 vCPUs (Intel Xeon).", "r²SCAN+rVV10 single point on a slab in our DFT code, with a search for lower electronic states, 4 runs (172 to 182 atoms): 148 to 468 s each on 16 vCPUs (AMD EPYC, Intel Xeon).", "optB88-vdW single point on a slab in our DFT code, with a search for lower electronic states, 4 runs (172 to 182 atoms): 63 to 149 s each on 16 vCPUs (AMD EPYC, Intel Xeon).", "RPBE single point on a slab in our DFT code, with a search for lower electronic states, 4 runs (172 to 182 atoms): 30 to 151 s each on 16 vCPUs (AMD EPYC, Intel Xeon).", "rev-vdW-DF2 force constants of an adsorbate by finite differences in our DFT code, 2 runs (182 atoms): 964 to 2,078 s each on 16 vCPUs (AMD EPYC, Intel Xeon).", "rev-vdW-DF2 relaxation with a molecule's height held in our DFT code, with the learned potential PET-MAD choosing the steps, 2 runs (182 atoms): 132 to 133 s each on 16 vCPUs (AMD EPYC)."]}